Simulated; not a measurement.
{"formula": "BiMnInO6", "space_group": "P-31c", "property": "magnetocrystalline anisotropy and orbital moments", "method": {"name": "r²SCAN with spin–orbit coupling, in the projected form, by second variation", "program": "dft", "known_error": "On insulators with first-row d³ or high-spin d⁵ ions in our tests, it missed the measured anisotropy by up to 0.35 meV per magnetic atom. On eight of those in the DFT code, second variation missed by up to 0.13 meV, which was half of that crystal's measured value, and gave the wrong sign for one with a tiny anisotropy. r²SCAN has no unique form for spins that can tilt. On 60 random magnets with small cells, in the DFT code but with older PAW data and coarser k-meshes, the spin–orbit part in its multicollinear form, which we trust less, differed from the projected form's by a median of 21%, and had the other sign for 6. In the projected form, second variation came within 10% of self-consistent runs for 56 of the 58 of those that had both."}, "notes": ["These values belong to the calculated collinear order, which may well not be the real one, and another order would have others.", "Spin–orbit coupling is added to the collinear state by second variation. In r²SCAN the spin moments within atomic spheres are Mn ±2.47 μB. This calculation leaves out the U, so its moments and gap differ from the ground state's. Without spin–orbit coupling, and on a rough k-mesh, the gap is about 1.6 eV.", "With so heavy an element, second variation can be a third off a self-consistent result.", "The anisotropy is for 0 K, and includes the dipolar energy. We haven't tested the orbital moments against measurements.", "The remaining notes are on the crystal's structure and ground state.", "In our tests on oxides, the gap in r²SCAN with a U missed measured ones by 0.5 eV on average, and was about as often too wide as too narrow.", "r²SCAN+U can choose the wrong magnetic order, or give one to a crystal that really has none."], "structure": {"cell": {"a": 5.2, "c": 9.119}, "sites": [["Bi", "2c", "1/3", "2/3", 0.25], ["Mn", "2d", "2/3", "1/3", 0.25], ["In", "2b", 0, 0, 0], ["O", "12i", 0.0286, 0.3667, 0.6323]], "relaxed_in": "r²SCAN+U (U = 1.7 eV on Mn)", "starting_structure": "a calculated one from the Alexandria database"}, "values": {"anisotropy_constant_MJ_per_m3": 0.2, "anisotropy_energy_meV_per_magnetic_atom": 0.14, "easy_axis": "[−0.12 0 1]", "hard_axis": "[120]", "direction_is_clear_of_the_known_error": false, "orbital_moments_μB": {"spins along [−0.12 0 1]": {"Mn": -0.017}, "spins along [1 0 0.04]": {"Mn": -0.016}}}, "ground_state": {"method": "r²SCAN+U", "program": "dft", "energy_above_hull_meV_per_atom": 58, "magnetic_order": "antiferromagnetic"}, "notes_on_the_results": {"notes": ["In the calculated order, spins are opposed in 2/3 of the Mn–Mn pairs at 5.20 Å and in 1/3 at 5.46 Å. The real crystal's pattern can be another.", "The easiest direction comes out as [−0.12 0 1]. Spins along [1 0 0.04] cost 0.136 meV per magnetic atom more, and along [120], the hardest, 0.142. The barrier between the first two is K = 0.204 MJ/m³. In our tests on insulators semilocal functionals have missed by as much as this K, so which direction is easiest is in some doubt. The order has less symmetry than the crystal, and this is for the domain whose spins are reversed by the shortest step along [110] and kept by that along a.", "In meV per magnetic atom, the energy along [1 0 0.04] less that along [−0.12 0 1] is made of +0.139 from spin–orbit coupling in second variation and −0.003 from the dipolar fields between the atoms (without a sample's shape). Half the change in each element's spin–orbit energy is Bi +0.057, Mn +0.083, In −0.003, O +0.005. That splits what two elements cause together equally between them, and would add up to the first part if second order were exact.", "Orbital moments are means over a site's atoms, projected on orthogonalised (Löwdin) atomic orbitals, in second variation, and positive where parallel to the atom's spin.", "The dipolar part is summed over the spin density of the run without spin–orbit coupling. It leaves out each atom's field on itself, taking an atom to be all the points that lie nearest to it. With touching spheres as the atoms, it would be −0.001 meV per magnetic atom, in place of −0.003.", "In its projected form, r²SCAN sees the spin density only along the direction that is being tested, so a tilt of the spins away from that direction has no exchange field.", "The finest k-mesh has 192 points, with a smearing of 0.05 eV. The directions are compared by their free energies at that smearing. The PAW data and the cutoff, of 594 eV, are the defaults of the DFT code."]}, "run_times": {"this_property": ["r²SCAN single point (36 atoms, 24 k-points, spin-polarised): 32 s on 8 vCPUs (Intel Xeon).", "NumPy and SciPy, dipolar sum over the spin density: 23 s on 8 vCPUs (Intel Xeon).", "r²SCAN single point with force-theorem magnetic anisotropy, continued from the converged state, 2 runs (36 atoms, 24 k-points, spin-polarised): 2.7 min and 7.3 min (192-point k-mesh for the non-self-consistent bands) on 8 vCPUs (Intel Xeon).", "Together these used 87 vCPU-minutes."]}}